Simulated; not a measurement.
{"formula": "Cu5Au6Ga", "space_group": "Immm", "property": "Bader charges", "method": {"name": "r²SCAN, with Bader's analysis of the density", "program": "our DFT code", "known_error": "In our tests on over 100 crystals, our DFT code's and VASP's mean charges of an element differed by 0.01 e in the median, and by about 0.3 e at most, in perchlorates, where our DFT code's match a calculation with all the electrons."}, "notes": ["A Bader charge is not an oxidation state: in a salt it's usually smaller, and in an alloy it also counts how the atoms share the space.", "Our own script averages the atoms' charges, and gives any maximum of the density on a bond between two like atoms of a non-metal or metalloid to those atoms.", "Electrons between the atoms, as in an electride, count as an atom's unless the density has a maximum there.", "The values leave out spin–orbit coupling."], "values": {"mean_charges_e": {"Cu": 0.36, "Au": -0.43, "Ga": 0.74}, "mean_basin_volumes_Å3": {"Cu": 11.0, "Au": 18.5, "Ga": 11.7}}, "structure": {"cell": {"a": 4.166, "b": 6.821, "c": 12.503}, "sites": [["Cu", "2a", 0, 0, 0], ["Cu", "4i", 0, 0, 0.3311], ["Cu", "4j", 0.5, 0, 0.1674], ["Au", "4h", 0, 0.253, 0.5], ["Au", "8l", 0, 0.2488, 0.1673], ["Ga", "2d", 0.5, 0, 0.5]], "relaxed_in": "r²SCAN", "starting_structure": "a calculated one from the Alexandria database"}, "ground_state": {"method": "r²SCAN", "program": "our DFT code", "energy_above_hull_meV_per_atom": 16, "magnetic_order": "none"}, "run_times": {"this_property": ["Our DFT code, r²SCAN single point with Bader charges (12 atoms, 480 k-points): 88 s on 4 vCPUs (Intel Xeon)."]}}